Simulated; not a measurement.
{"formula": "MnNiSb", "space_group": "F-43m", "property": "sound speeds, the Debye temperature, and rough estimates of the thermal conductivity", "method": {"name": "Christoffel's equation for sound, starting from the crystal as relaxed in BEEF-vdW", "program": "VASP 6.6.1", "run_in": "BEEF-vdW", "by_quantity": ["Debye temperature, longitudinal speed of sound, transverse speed of sound: BEEF-vdW, from the elastic constants"], "in_general": "The elastic constants, from strained cells in the ground state's own method, give the speeds and the Debye temperature. Cahill's model gives the conductivity of a glass, and Slack's formula a rough one for the crystal, with no scattering calculated and the anharmonicity guessed from Poisson's ratio. In our test on 51 measured crystals, with r²SCAN's elastic constants, Slack's was typically off by a factor of 2.6, either way. The ground state's own program gives the stresses. Our own scripts fit the elastic constants to them, and apply the published formulas."}, "structure": {"cell": {"a": 5.964}, "sites": [["Mn", "4a", 0, 0, 0], ["Ni", "4c", 0.25, 0.25, 0.25], ["Sb", "4b", 0.5, 0.5, 0.5]], "relaxed_in": "BEEF-vdW", "starting_structure": "a measured one from the Crystallography Open Database"}, "values": {"longitudinal_sound_speed_of_a_polycrystal_in_km/s": 4.62, "shear_sound_speed_of_a_polycrystal_in_km/s": 2.5, "Debye_mean_of_the_sound_speeds_in_km/s": 2.79, "highest_sound_speed_in_any_direction_in_km/s": 4.71, "lowest_sound_speed_in_any_direction_in_km/s": 2.32, "acoustic_impedance_of_a_polycrystal_in_MRayl": 34.1, "Debye_temperature_from_the_elastic_constants_in_K": 319, "least_lattice_thermal_conductivity_at_300_K_by_Cahill's_model_in_W/(m_K)": 0.73, "lattice_thermal_conductivity_at_300_K_by_Slack's_formula_in_W/(m_K)": null}, "notes_on_the_results": {"notes": ["Sound, from the elastic constants by VASP's BEEF-vdW: in a polycrystal 4.62 km/s lengthwise and 2.50 in shear, from a bulk modulus of 95.9 GPa, a shear modulus of 46.1 GPa and a density of 7.37 g/cm³. Its acoustic impedance is 34.1 MRayl.", "The three waves' speeds in km/s are 4.49, 2.63 and 2.63 along a. Over all directions they range from 2.32 to 4.71.", "Debye temperature: 319 K, from a mean speed of 2.79 km/s, which is over the single crystal's directions and weights the slowest waves most.", "Cahill's model gives 0.73 W/(m K) at 300 K for the conductivity that its lattice would have as a glass, which is roughly the least that it could have.", "In BEEF-vdW it is a metal, whose electrons carry and scatter heat, so Slack's estimate is left out."]}, "run_times": {"this_calculation": ["The learned potential PET-OMat, finite-difference Hessian to precondition DFT's relaxation, 3 runs (3 atoms): 1 to 10 s each on 4 vCPUs (Intel Xeon), summing to 21 s.", "VASP, BEEF-vdW relaxation in a fixed cell for the elastic constants, 3 runs (3 atoms, 18×18×18 k-mesh, spin-polarised): from 3.3 min (1 step) to 20 min (3 steps) on 16 vCPUs, summing to 34 min.", "Together these used 9.2 vCPU-hours."]}}